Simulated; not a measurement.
{"formula": "TlAlGeS3", "space_group": "P2_1/m", "property": "point defect", "of": {"defect": "Ga on Ge's site"}, "method": {"name": "HSE06 supercell at one k-point, with the atoms held where r²SCAN left them after a search in PBEsol, and corrected for its size", "program": "VASP 6.6.1, with our DFT code for the band gap and the permittivities, our DFT code for the step to the valence-band top, and pydefect 0.10.1 for the correction", "known_error": "Twenty donors' levels were 0.13 eV from measured ones on average, but the eight deeper than 0.1 eV were 0.3 off and the worst 1.2. Any check of this hybrid's levels against measurement, here or in the notes, used r²SCAN's step from the supercell's highest filled level to the valence-band top. None was repeated with the hybrid's own step, which is used here. That step is calculated in our DFT code, and is taken to be the same in VASP."}, "notes": ["Charges from +1 to −1 were calculated, in a supercell of 48 atoms whose images lie 10.5 Å apart. There, at one mean-value k-point, away from Γ, VASP relaxed nine defect structures with PBEsol, and then, with r²SCAN, the best at each charge that the defect held. A relaxation stops, often at its first step in the second functional, once it is predicted to gain under 4 meV more in the first or 8 meV in the second, and that gain is counted. One that runs out of steps may have up to 50 meV left. The size correction (after Kumagai and Oba) uses a static permittivity of 14 to 29 by axis.", "Only the nearest neighbours are listed, so longer bonds may be left out.", "The remaining notes are on the crystal's structure and ground state.", "With spin–orbit coupling a gap in r²SCAN is usually too narrow, so it needn't be nearer the real one than the gap without."], "caution": "The crystal's structure or ground state is in some doubt; see the notes after the results.", "structure": {"cell": {"a": 8.073, "b": 3.593, "c": 10.081, "beta": 110.19}, "sites": [["Tl", "2e", 0.2228, 0.25, 0.2556], ["Al", "2e", 0.6257, 0.25, 0.1481], ["Ge", "2e", 0.1456, 0.25, 0.5592], ["S", "2e", 0.152, 0.25, 0.7917], ["S", "2e", 0.5937, 0.25, 0.9055], ["S", "2e", 0.6422, 0.25, 0.3962]], "relaxed_in": "r²SCAN", "starting_structure": "a calculated one from the Open Quantum Materials Database"}, "values": {"host_band_gap_eV": 1.11, "stable_charges": [1, -1], "further_charges_may_be_stable": true, "transition_levels": [{"charges": "+1/-1", "above_valence_band_eV": 0.42, "below_conduction_band_eV": 0.69}]}, "ground_state": {"method": "r²SCAN", "program": "our DFT code", "energy_above_hull_meV_per_atom": 59, "magnetic_order": "none"}, "notes_on_the_results": {"notes": ["VASP then ran HSE06 on three of the defect's structures and on the perfect cell, with the atoms held. Those are the states that were stable in r²SCAN or might become so, and the hybrid hasn't tested any other charge. The valence-band top is the perfect cell's highest level, moved by HSE06's own step from its k-point to the true top, and the gap of 1.1 eV is HSE06's by our DFT code. These values leave out spin–orbit coupling, which narrows the ground state's gap by 0.20 eV. The step from the perfect cell's highest filled level to the valence-band top is 0.22 eV, by two HSE06 runs in our DFT code on r²SCAN's structures: the perfect supercell at its one k-point, and the crystal's own cell on a k-mesh. Having only one k-point shifts that level, usually downwards through the exact exchange, and counting the step from it cancels that error.", "As the Fermi level rises through the gap, the defect's charge goes from +1 to −1. (+1/−1) lies 0.42 eV above the valence-band top and 0.69 eV below the conduction-band bottom. It takes more than one electron at once, but there the charge 0 lies 0.01 eV higher, so near that a negative U isn't shown.", "Counting from the valence-band top, the study from r²SCAN's energies, in the same gap, has (+1/−1) at 0.39 eV. Not all of that study's levels are settled.", "At a charge of −1, it has 3 S at 2.37 to 2.46 Å and 2 Ge at 2.78 Å, where Ge had 3 S at 2.33 to 2.42 Å and 2 Ge at 2.87 Å. At a charge of +1, it has 3 S at 2.27 to 2.38 Å, where Ge had 3 S at 2.33 to 2.42 Å, and lies 0.3 Å off the site.", "The remaining notes are on the crystal's structure and ground state.", "Without spin–orbit coupling, a narrow gap in r²SCAN of a compound of Sb, Te, Hg or Tl can be too wide as well as too narrow."]}, "run_times": {"this_property": ["Our DFT code, r²SCAN single point, 2 runs (12 atoms): 10 s (40 k-points) and 19 s (144 k-points) on 4 vCPUs (Intel Xeon).", "Our DFT code, HSE06 single point with band energies (12 atoms, 70 k-points, bands at 5 k-points): 5.9 min on 16 vCPUs (Intel Xeon).", "Our DFT code, r²SCAN single point with band energies (12 atoms, 70 k-points, bands at 4 k-points): 11 s on 4 vCPUs (Intel Xeon).", "Our DFT code, r²SCAN DFPT Γ-point phonons, permittivity and Born charges with their ground state (12 atoms, 72 k-points, further k-points of its own for the field's response): 58 s on 16 vCPUs (AMD EPYC).", "Our DFT code, r²SCAN DFPT Γ-point phonons with their ground state (12 atoms, 336 k-points): 74 s on 16 vCPUs (Intel Xeon).", "pydefect, finite-size charge corrections, 10 runs: 2 s each on 4 vCPUs, summing to 20 s.", "Our DFT code, HSE06 single point of the perfect supercell for the step to the valence-band top (48 atoms, 1 k-point): 27 s on 16 vCPUs (Intel Xeon).", "Our DFT code, HSE06 single point with band edges for the step to the valence-band top (12 atoms, 84 k-points): 31 s on 16 vCPUs (Intel Xeon).", "Its runs, timed or not, include those on the perfect crystal, and the semilocal search for the defect's structures."]}}